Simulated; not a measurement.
{"formula": "HfRhIrSn", "space_group": "I-4m2", "property": "Mössbauer parameters", "of": {"nucleus": "193Ir"}, "method": {"name": "r²SCAN", "program": "dft", "known_error": "These runs use's own PAW data, which differ from the ground state's."}, "notes": ["Spin–orbit coupling is left out, which can move the gradients at and beside Hf, Ir and Sn. In our tests it moved some heavy elements' by next to nothing, and Bi's in Bi₂Se₃ by over half."], "structure": {"cell": {"a": 4.227, "c": 7.515}, "sites": [["Hf", "2a", 0, 0, 0], ["Rh", "2c", 0, 0.5, 0.25], ["Ir", "2d", 0, 0.5, 0.75], ["Sn", "2b", 0, 0, 0.5]], "relaxed_in": "r²SCAN", "starting_structure": "a calculated one from the Alexandria database"}, "values": {"sites": {"Ir": {"isomer_shift_mm_per_s": -0.23, "quadrupole_splitting_mm_per_s": -1.45, "Vzz_1e21_V_per_m2": -9.38, "asymmetry": 0, "Vzz_axis": "along c"}}}, "ground_state": {"method": "r²SCAN", "program": "dft", "energy_above_hull_meV_per_atom": 52, "magnetic_order": "none"}, "notes_on_the_results": {"notes": ["The parameters are for atoms at rest. Velocities are for the γ ray of 73 keV. The splitting has the sign of eQVzz, for the ground level's tabulated quadrupole moment Q of +751 mb (Stone, IAEA, INDC(NDS)-0833, 2021).", "By Löwdin's projections in the DFT code, Ir's d orbitals hold 8.10 electrons, and dxy + dx²−y² − (dxz + dyz)/2 − dz² is −0.08, with z along the axis of Vzz. These counts move charge from anions to cations, so they compare only between sites with like neighbours, and to about 0.03 electron. A positive imbalance makes Vzz more positive, but uneven p orbitals, which aren't counted, often outweigh it.", "The isomer shift is against Ir metal, from the density at the nucleus by a straight line that is fitted to the measured shifts of 7 sites. So few sites make the known error itself unsure, and five of them are complex ions, which we calculated in salts of our own choice."]}, "run_times": {"this_property": ["r²SCAN single point with electric field gradients (4 atoms, 16,000 k-points): 5.0 min on 4 vCPUs (Intel Xeon).", "r²SCAN single point with electric field gradients on a coarser k-mesh as a check (4 atoms, 19×19×19 k-mesh): 32 s on 4 vCPUs (Intel Xeon).", "r²SCAN single point (4 atoms, 3,456 k-points): 49 s on 4 vCPUs (AMD EPYC).", "Together these used 25 vCPU-minutes."]}}